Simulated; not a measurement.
{"material": "ZnO with Be on 8.33% of the cation sites, as a (0001) film at +1% biaxial strain", "series": ["ZnO with 4 Be on cation sites, in a cell of 48 formula units, as a film: the strain changes", "ZnO with 4 X on cation sites, in a cell of 48 formula units, as a film at +1% strain: the element X changes", "ZnO with n Be on cation sites, in a cell of 48 formula units, as a film at +1% strain: the number n changes"], "method": "Plane-wave PAW DFT in our DFT code, with static nuclei, in a neutral periodic cell of 48 formula units, Zn44Be4O48. Structures were searched with the learned potential PET-MAD, which also proposed the steps, and relaxed on r²SCAN+rVV10's forces at the k-point (¼, ¼, ¼). Values in r²SCAN, PBEsol and LDA are each relaxed again in that functional, on its own lattice, and HSE06's are single points on the r²SCAN+rVV10 structures. Energies, gaps and charges are taken on four k-points that include Γ, after a search for lower electronic states, which also tries spin in the main method, and in the others if the gap is narrow. A gap is between the last filled and the first empty level there, a defect's included. The smooth cutoff is centred at 570 eV, or 510 eV in HSE06. The film is a bulk cell with no surfaces, whose plane is held at this strain from the same composition's stress-free wurtzite phase (positive is tensile). Its height is free. The cations are in one fixed quasi-random arrangement. Coordinations are Hoppe's effective ones, with their weighted bond lengths. The dopants' and vacancies' sites aren't searched again in the reversed state, so it can differ in energy. Uniform reversal is a climbing elastic band on which the columns of atoms along c are held in step. The atoms are otherwise free. A barrier is its top over the starting state. That top wasn't tested for a second unstable direction, so a lower way may lie beside it. The polarisation is half the charge that a reversal moves along c, by Berry phases. Those phases, and the images' and the reversed state's energies, are at (¼, ¼, ¼). The steepest slope is the field along c at which the band's own path would run downhill throughout. Nothing is relaxed in a field, so it only estimates the intrinsic coercive field. Real films switch by nuclei and moving walls, at lower fields. The free path holds no atoms, and its barrier depends on the cell's size. It was searched with PET-MAD, on which its way between the saddles rests. The other methods have only the saddle that is highest in the main one.", "known_errors": ["The checks against measurements give mean differences, for r²SCAN+rVV10 unless another method is named. Our marks were set beforehand. A value's is in brackets, and changes between compositions or stresses have to be within 50% of their size, with 80% going the right way.", "The polarisation, against the remanent one of AlScN, AlBN, AlYN, AlGdN, GaScN and ZnMgO films: 7% off on 15 values (mark 10%); the changes are 37% off; 6 of 6 go the right way. This met our marks.", "The steepest slope of a uniform reversal's energy against its polarisation, in stress-free cells, against alloy films' coercive fields: 4.0 times as large on 9 values (mark 50%). This missed our marks. In clamped AlScN it's 6 times. Films switch by nuclei and moving walls.", "That slope's relative changes, against those of coercive fields: the changes are 39% off; 12 of 14 go the right way. This met our marks.", "Barriers have no measured values. Other dopants weren't checked, nor the effects of vacancies.", "VASP's r²SCAN+rVV10 differs by 1% on 6 barriers (of 228 meV per formula unit on average).", "In undoped crystals, on 24 barriers (of 409 meV per formula unit on average), the differences from the RPA are 3% for r²SCAN+rVV10, 4% for r²SCAN, 8% for PBEsol, 4% for LDA and 2% for HSE06.", "The free path is searched twice, the second time harder, and the lower sound one is kept. ", "Our DFT code warns that the Berry phases' mesh is coarse, but 2×2×4 k-points changed 7 polarisations by 0.2% at most.", "Another quasi-random arrangement of the dopants changed 12 uniform barriers by 4% on average, and 19 meV per formula unit at most."], "starting_state": {"r²SCAN+rVV10": {"a_A": 3.21, "c_A": 5.071, "c_over_a": 1.58, "mean_u": 0.3847, "least_and_most_buckling_of_a_column_A": [0.55, 0.73], "volume_per_cation_site_A3": 22.63, "by_element": {"Zn": {"coordination": 4.0, "bond_A": 1.971, "bader_charge_e": 1.29}, "Be": {"coordination": 4.0, "bond_A": 1.696, "bader_charge_e": 1.77}, "O": {"coordination": 3.8, "bond_A": 1.928, "bader_charge_e": -1.33}}, "mean_stress_in_the_plane_GPa": 2.3}, "gap_eV": {"r²SCAN+rVV10": 1.47, "HSE06": 2.81}}, "uniform_reversal": {"by the layered hexagonal structure": {"motion": "Each buckled layer flattens, and buckles the other way.", "barrier_meV_per_formula_unit": {"r²SCAN+rVV10": 202.1, "r²SCAN": 199.4, "PBEsol": 201.5, "LDA": 219.7, "HSE06": 224.6}, "polarisation_uC_per_cm2": {"r²SCAN+rVV10": 83.6, "r²SCAN": 83.2, "PBEsol": 84.0, "LDA": 86.3}, "steepest_slope_as_a_field_there_and_back_MV_per_cm": {"r²SCAN+rVV10": [26.0, 25.9], "r²SCAN": [25.8, 25.6], "PBEsol": [25.8, 25.8], "LDA": [28.3, 28.3]}, "reversed_state's_energy_meV_per_formula_unit": {"r²SCAN+rVV10": 0.0, "r²SCAN": 0.0, "PBEsol": 0.0, "LDA": 0.0}, "r²SCAN+rVV10": {"anions'_mean_travel_against_the_cations_A": 1.17, "effective_charge_of_an_anion_over_that_travel_e": -2.02, "images": {"charge_switched_uC_per_cm2": [0.0, 3.7, 11.4, 25.3, 43.3, 63.1, 83.7, 104.7, 124.9, 143.0, 156.5, 163.7, 167.2], "energy_meV_per_formula_unit": [0.0, 4.7, 24.5, 71.0, 134.3, 184.4, 202.5, 183.4, 131.0, 66.9, 22.8, 4.6, 0.0], "largest_force_left_eV_per_A": 0.03}}, "top": {"r²SCAN+rVV10": {"a_A": 3.21, "c_A": 4.819, "c_over_a": 1.501, "mean_u": 0.5001, "least_and_most_buckling_of_a_column_A": [-0.01, 0.0], "volume_per_cation_site_A3": 21.5, "by_element": {"Zn": {"coordination": 3.4, "bond_A": 1.908, "bader_charge_e": 1.3}, "Be": {"coordination": 3.0, "bond_A": 1.559, "bader_charge_e": 1.76}, "O": {"coordination": 3.0, "bond_A": 1.836, "bader_charge_e": -1.34}}, "mean_stress_in_the_plane_GPa": -13.3}, "gap_eV": {"r²SCAN+rVV10": 1.6, "HSE06": 3.02}}}}, "lowest_free_path_found": {"search": "PET-MAD relaxed 10 paths, towards 1 reversed state. The one that was kept, by its r²SCAN+rVV10 top, began as the route by the layered hexagonal structure, taken by single columns. It has 22 high summits in PET-MAD, of which r²SCAN+rVV10 refined 1.", "barrier_meV_per_formula_unit": {"r²SCAN+rVV10": 59.7, "r²SCAN": 54.6, "PBEsol": 53.3, "LDA": 60.4, "HSE06": 50.9}, "r²SCAN+rVV10": {"barrier_eV_per_cell": 2.87, "barrier_over_the_lowest_uniform_one": 0.3, "columns_at_the_top": {"under a fifth of the way": 10, "on their way": 1, "over four fifths of the way": 13}}, "top": {"r²SCAN+rVV10": {"a_A": 3.21, "c_A": 5.142, "c_over_a": 1.602, "mean_u": 0.5179, "least_and_most_buckling_of_a_column_A": [-0.74, 0.74], "volume_per_cation_site_A3": 22.94, "by_element": {"Zn": {"coordination": 3.9, "bond_A": 1.964, "bader_charge_e": 1.29}, "Be": {"coordination": 4.0, "bond_A": 1.688, "bader_charge_e": 1.76}, "O": {"coordination": 3.7, "bond_A": 1.919, "bader_charge_e": -1.33}}, "mean_stress_in_the_plane_GPa": 0.8}, "gap_eV": {"r²SCAN+rVV10": 1.45, "HSE06": 2.81}}}, "changes": {"from": "ZnO with Be on 8.33% of the cation sites, as a (0001) film at 0% biaxial strain", "the barrier to uniform reversal by the layered hexagonal structure, in meV per formula unit": {"r²SCAN+rVV10": -44.1, "r²SCAN": -40.2, "PBEsol": -38.8, "LDA": -44.1, "HSE06": -39.5, "methods_agree_on_the_sign": "yes"}, "the barrier on the lowest free path found, in meV per formula unit": {"r²SCAN+rVV10": -4.2, "r²SCAN": -3.5, "PBEsol": -3.3, "LDA": -3.9, "HSE06": -2.3, "methods_agree_on_the_sign": "yes"}, "the polarisation that reverses by the layered hexagonal structure, in μC/cm²": {"r²SCAN+rVV10": -4.3, "r²SCAN": -4.1, "PBEsol": -4.1, "LDA": -4.4, "methods_agree_on_the_sign": "yes"}}, "r²SCAN+rVV10_structure_at_the_top_by_the_layered_hexagonal_structure": {"cell_A": [[9.63, 0.0, 0.0], [0.0, 11.12, 0.0], [0.0, 0.0, 9.638]], "fractional_positions": {"Zn": "0.9982 0.9984 0.9706; 0.1643 0.2486 0.9673; 0.9952 0.1663 0.2306; 0.1660 0.4137 0.2180; 0.0096 0.9959 0.4713; 0.1785 0.2498 0.4735; 0.0010 0.1654 0.7127; 0.1789 0.4200 0.7185; 0.0022 0.5022 0.9735; 0.1675 0.7487 0.9737; 0.9931 0.6714 0.2306; 0.1681 0.9188 0.2183; 0.0113 0.4991 0.4687; 0.1800 0.7518 0.4676; 0.0026 0.6686 0.7147; 0.1747 0.9156 0.7220; 0.3355 0.0004 0.9712; 0.5018 0.2516 0.9824; 0.3363 0.1616 0.2207; 0.5020 0.4265 0.2239; 0.4863 0.2554 0.4638; 0.3426 0.1730 0.7236; 0.3368 0.4960 0.9772; 0.5005 0.7477 0.9588; 0.3435 0.6684 0.2199; 0.5021 0.9052 0.2172; 0.4891 0.7509 0.4817; 0.3354 0.6499 0.7197; 0.4990 0.9180 0.7252; 0.6682 0.0024 0.9737; 0.8341 0.2530 0.9659; 0.6681 0.1678 0.2285; 0.8239 0.4276 0.2275; 0.6535 0.0006 0.4691; 0.8330 0.2538 0.4753; 0.6591 0.1770 0.7124; 0.8275 0.4230 0.7139; 0.6668 0.5008 0.9708; 0.8298 0.7482 0.9645; 0.8284 0.9059 0.2305; 0.6494 0.4988 0.4736; 0.8288 0.7474 0.4789; 0.6614 0.6572 0.7162; 0.8293 0.9181 0.7140", "Be": "0.3346 0.9984 0.4710; 0.4998 0.4151 0.7252; 0.3326 0.4986 0.4625; 0.6661 0.6673 0.2248", "O": "0.9957 0.9953 0.2313; 0.1685 0.2468 0.2358; 0.0018 0.1688 0.4663; 0.1940 0.4257 0.4785; 0.0024 0.9963 0.7107; 0.1691 0.2500 0.7050; 0.9991 0.1649 0.9772; 0.1654 0.4152 0.9587; 0.0005 0.5000 0.2326; 0.1709 0.7498 0.2334; 0.0032 0.6724 0.4614; 0.1945 0.9262 0.4739; 0.0036 0.4996 0.7096; 0.1746 0.7462 0.7080; 0.9993 0.6686 0.9840; 0.1649 0.9151 0.9665; 0.3384 0.9951 0.1968; 0.5002 0.2538 0.2334; 0.3363 0.1392 0.4721; 0.4712 0.4271 0.4491; 0.3365 0.0067 0.7455; 0.4979 0.2765 0.7124; 0.3342 0.1710 0.9723; 0.5065 0.4159 0.9991; 0.3271 0.5024 0.2002; 0.5250 0.7359 0.2278; 0.3343 0.6392 0.4718; 0.4726 0.9231 0.4657; 0.3617 0.4838 0.7415; 0.4930 0.7512 0.7125; 0.3335 0.6659 0.9687; 0.5051 0.9134 0.9766; 0.6645 0.0002 0.2328; 0.8309 0.2587 0.2173; 0.6605 0.1731 0.4785; 0.8294 0.4246 0.4743; 0.6635 0.0062 0.7102; 0.8352 0.2525 0.7239; 0.6664 0.1679 0.9626; 0.8348 0.4206 0.9673; 0.6653 0.5279 0.2287; 0.8068 0.7357 0.2201; 0.6600 0.6673 0.4984; 0.8304 0.9182 0.4684; 0.6407 0.4827 0.7150; 0.8325 0.7486 0.7232; 0.6653 0.6642 0.9420; 0.8320 0.9152 0.9763"}}, "run_times": ["one route's r²SCAN+rVV10 relaxations and elastic bands in our DFT code, with starts and steps from PET-MAD (96 atoms): 615 s on 8 vCPUs (AMD EPYC 9755).", "a search for paths with PET-MAD, and its r²SCAN+rVV10 saddles in our DFT code, 2 runs (96 atoms): 2,320 to 5,177 s each on 16 vCPUs (AMD EPYC 9755).", "r²SCAN+rVV10 single points in our DFT code, with a search for lower electronic states and Bader charges (96 atoms): 434 s on 8 vCPUs (AMD EPYC 9755).", "the phases, bands and saddle relaxed again in r²SCAN, in our DFT code, with steps from PET-MAD (96 atoms): 447 s on 8 vCPUs (AMD EPYC 9755).", "r²SCAN single points in our DFT code, with a search for lower electronic states (96 atoms): 129 s on 8 vCPUs (AMD EPYC 9755).", "the phases, bands and saddle relaxed again in PBEsol, in our DFT code, with steps from PET-MAD (96 atoms): 648 s on 8 vCPUs (AMD EPYC 9755).", "PBEsol single points in our DFT code, with a search for lower electronic states (96 atoms): 77 s on 8 vCPUs (AMD EPYC 9755).", "the phases, bands and saddle relaxed again in LDA, in our DFT code, with steps from PET-MAD (96 atoms): 343 s on 8 vCPUs (AMD EPYC 9755).", "LDA single points in our DFT code, with a search for lower electronic states (96 atoms): 70 s on 8 vCPUs (AMD EPYC 9755).", "HSE06 single points in our DFT code, with a search for lower electronic states (96 atoms): 28 s on one H100.", "r²SCAN+rVV10 single points in our DFT code, with a search for lower electronic states and Berry phases (96 atoms): 226 s on 8 vCPUs (AMD EPYC 9755).", "r²SCAN single points in our DFT code, with a search for lower electronic states and Berry phases (96 atoms): 263 s on 8 vCPUs (AMD EPYC 9755).", "PBEsol single points in our DFT code, with a search for lower electronic states and Berry phases (96 atoms): 181 s on 8 vCPUs (AMD EPYC 9755).", "LDA single points in our DFT code, with a search for lower electronic states and Berry phases (96 atoms): 142 s on 8 vCPUs (AMD EPYC 9755)."]}